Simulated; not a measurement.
{"material": "amorphous SiO₂/largely crystalline HfO₂ with an oxide layer of 75% Tc and 25% Zr", "family": "dipole layers between amorphous silica and largely crystalline hafnia", "design": {"dopant": "Tc", "codopant": "Zr", "share": 25}, "added_cations_1e14_per_cm2": {"Tc": 5.44, "Zr": 1.81}, "method": "Learned potentials made this structure. NEP89 quenched the two films, and PET-MAD relaxed them, and then, with every mass set to 25 u, melted the middle of the stack at 5000 K, held it at 3200 K for 4.5 ps, cooled it to 1400 K in 9 ps and then to 100 K, and relaxed it. r²SCAN at 500 eV (PAW, Γ point, dipole correction) then relaxed it for up to 12 steps, towards 0.12 eV/Å. Atoms tagged 0 stayed where the potentials put them, and those tagged 2 moved as one body. The undoped stacks' and crystalline oxides' values were calculated beforehand in the DFT code, with the same PAW files. A threshold shift is the vacuum step of a blank, which is the same stack with a layer of HfO₂, less this stack's. In trials with Tc alone, no chain of bonds joined the silica to the hafnia in 8 of 11 cells. The shift of such a cell is that of two separate faces with the oxide between them, and not of a bonded gate stack.", "check_against_measurements": "This method missed its check: for six elements, differences between mean shifts were 0.32 V off, where 0.25 was allowed and predicting no change gives 0.44. That supports a large change's direction, and not its size. The other quantities are unchecked. No measured shift was compared for Tc. No measured shift was compared for Zr.", "limits": "There is no silicon channel, gate metal or fixed charge, and the layer was put at the interface by hand. The potentials have no explicit long-range electrostatics. PET-MAD's energies favour large dipoles more than r²SCAN's do, so it probably exaggerates differences between layers. The slab's free faces can set its gap. The melt's height is fixed by an assumed volume for each oxide, which the added thickness mostly repeats.", "note": "This is one small glass. Its step scatters from glass to glass by 0.6 to 1.2 V, depending on the layer, so only the mean of many is a prediction. A state's shares are as the DFT code divides it among the atoms, and another division would give other shares.", "zero_of_the_shifts": "The blank only adds HfO₂ to HfO₂, which should shift nothing, yet its vacuum step lies 0.26 ± 0.05 V from that of the stack with no layer, for an unknown cause. So the zero of these shifts is unsure by about that much, and those from the blank were mostly more negative than the measured ones. This layer's mean shift is negative from the blank and positive from the stack with no layer, so the calculation doesn't show which way it moves a threshold.", "left_out_of_the_mean_because": "the gap was under 0.2 eV", "r2SCAN": {"vacuum_step_hafnia_less_silica_eV": -2.552, "slab_gap_eV": 0.047, "highest_filled_state_shares": {"Si": 0.05, "O": 0.95, "Hf": 0.0, "Tc": 0.0, "Zr": 0.0}, "lowest_empty_state_shares": {"Si": 0.0, "O": 0.46, "Hf": 0.03, "Tc": 0.5, "Zr": 0.01}, "threshold_shift_V": 0.47, "largest_force_left_eV_per_angstrom": 0.935, "dopants": {"Tc": {"effective_coordination_number": 4.11, "oxygen_bond_angstrom": 1.737, "share_of_its_oxygens_on_Si": 0.08, "share_of_its_oxygens_on_Hf": 0.5}, "Zr": {"effective_coordination_number": 5.0, "oxygen_bond_angstrom": 2.081, "share_of_its_oxygens_on_Si": 0.08, "share_of_its_oxygens_on_Hf": 0.69}}, "Si_O_Si_bridges": 46, "oxygens_on_one_Si": 5, "O_O_bonds": 0}, "structure_from_the_learned_potentials": {"cell_angstrom": [10.5, 10.5, 32.0], "elements": "Si Si Si O O Si O Si O O O O O Si O Si O Si O O O Si O O Si O O O O O Si Si Si O Si Si O Si O O O O Si O Si O O O O O Si Si O O O Si Si O O O Si O O Si O O O O O O O O Hf O O O Hf O O O O O O O O O O O Hf Hf O O O O Hf O Hf Hf Hf Hf Hf O O O O Hf O Hf O Hf Hf O O O O Hf O O Hf O Hf Hf Hf O O Hf Hf O Hf Hf O O O O Hf O O O O O O O O O O O O O O Tc O O Zr O Tc O O O Tc O Zr O O O O O O O O Tc O Tc O Tc O O O", "tags": "100000100111101010100010000011111100110000011010001111111110111101101000122212212212222111111221112121211212122211211122211221112212212111221221111111111111111111111111111111111", "positions_angstrom": [[5.67, 3.23, 12.262], [4.351, 6.326, 9.031], [2.448, 8.462, 8.182], [2.838, 4.144, 6.342], [7.627, 9.33, 5.484], [5.653, 1.527, 7.931], [5.254, 0.694, 9.235], [7.677, 0.293, 6.178], [6.146, 0.677, 6.612], [1.926, 2.465, 12.088], [5.046, 3.472, 13.752], [6.149, 7.16, 11.934], [8.487, 6.094, 12.664], [7.079, 5.138, 6.284], [6.624, 1.926, 12.21], [1.261, 4.443, 6.592], [2.915, 1.466, 9.739], [0.442, 7.311, 6.533], [4.791, 9.013, 10.406], [1.574, 8.473, 6.798], [0.241, 3.421, 5.79], [9.214, 2.897, 6.107], [0.06, 6.966, 14.395], [8.537, 1.519, 5.448], [8.112, 7.9, 6.114], [5.745, 7.101, 8.872], [7.882, 7.853, 7.735], [10.353, 6.924, 7.983], [10.426, 3.596, 10.673], [10.084, 10.264, 12.023], [0.097, 7.516, 9.495], [9.083, 10.042, 10.744], [7.187, 5.995, 11.614], [0.408, 6.104, 10.285], [7.291, 6.694, 8.724], [4.309, 4.074, 7.02], [5.65, 10.192, 13.245], [6.952, 0.385, 12.606], [3.362, 9.729, 8.53], [4.557, 2.524, 7.333], [8.149, 4.062, 5.723], [8.451, 0.153, 7.596], [8.473, 1.536, 8.465], [9.483, 8.579, 10.09], [3.938, 10.494, 9.914], [7.405, 5.312, 7.876], [1.443, 8.386, 9.466], [3.285, 7.091, 8.096], [7.002, 2.208, 8.534], [9.685, 7.836, 5.68], [4.712, 7.747, 11.368], [0.451, 3.092, 12.127], [7.89, 6.308, 10.181], [2.38, 4.142, 10.27], [9.923, 2.206, 12.968], [9.729, 0.62, 13.369], [4.079, 9.862, 12.901], [9.139, 0.909, 9.834], [3.923, 8.243, 12.703], [4.376, 4.826, 8.455], [2.955, 2.68, 10.779], [6.59, 4.518, 11.809], [3.199, 10.216, 14.21], [0.909, 4.61, 9.802], [0.984, 4.418, 8.211], [4.009, 6.466, 10.616], [3.615, 0.209, 11.609], [9.368, 2.627, 7.705], [8.157, 0.431, 13.71], [7.318, 6.586, 5.55], [1.026, 5.926, 5.954], [5.529, 4.662, 6.095], [0.718, 9.93, 22.254], [3.766, 6.479, 24.73], [6.254, 1.233, 26.489], [3.767, 9.979, 24.731], [9.638, 9.115, 19.525], [6.296, 6.48, 24.532], [1.049, 6.475, 24.553], [5.347, 7.737, 17.708], [6.253, 4.73, 26.486], [3.454, 1.225, 26.55], [5.154, 4.861, 22.854], [8.694, 8.227, 26.552], [1.008, 4.726, 26.509], [6.254, 8.236, 26.482], [9.023, 2.972, 24.738], [0.054, 8.108, 22.868], [0.409, 6.401, 21.799], [7.496, 10.016, 22.504], [7.715, 4.562, 22.52], [9.163, 9.882, 21.383], [0.317, 9.119, 17.913], [6.296, 9.986, 24.528], [2.305, 6.476, 26.132], [4.499, 2.164, 20.032], [4.037, 1.279, 18.197], [0.742, 3.037, 22.42], [10.141, 1.224, 25.032], [2.831, 3.49, 20.049], [7.546, 9.977, 26.117], [0.982, 10.138, 20.196], [1.05, 9.977, 24.552], [7.151, 6.849, 15.71], [3.569, 7.743, 20.046], [2.305, 2.975, 26.132], [0.037, 1.207, 22.925], [10.138, 4.724, 25.035], [5.974, 6.92, 20.664], [7.546, 6.477, 26.119], [2.305, 9.976, 26.133], [9.023, 9.975, 24.736], [2.411, 2.186, 21.592], [9.029, 5.759, 20.704], [6.298, 2.975, 24.53], [3.964, 0.617, 21.422], [1.281, 4.461, 20.916], [4.744, 2.395, 16.685], [7.546, 2.973, 26.118], [3.454, 8.226, 26.549], [4.885, 4.729, 25.013], [2.048, 9.121, 18.82], [6.782, 6.321, 22.515], [1.05, 2.97, 24.55], [3.769, 2.978, 24.734], [1.945, 0.479, 15.423], [6.394, 3.02, 22.446], [6.982, 3.498, 20.308], [4.884, 8.23, 25.011], [4.886, 1.229, 25.012], [9.59, 2.888, 21.084], [1.009, 8.228, 26.51], [8.692, 4.723, 26.55], [5.876, 9.948, 21.265], [10.139, 8.227, 25.034], [10.382, 4.776, 22.974], [7.61, 1.507, 22.571], [4.817, 5.366, 16.165], [1.01, 1.228, 26.509], [8.696, 1.223, 26.551], [0.224, 5.915, 17.36], [9.024, 6.476, 24.74], [3.452, 4.728, 26.547], [7.664, 8.037, 22.79], [7.996, 9.712, 16.362], [7.649, 1.887, 16.591], [0.5, 4.555, 13.008], [4.936, 1.519, 22.884], [7.697, 8.628, 19.196], [9.786, 5.613, 13.812], [2.264, 5.116, 15.636], [4.454, 3.054, 11.249], [5.804, 8.712, 19.61], [2.689, 9.884, 22.191], [8.629, 4.088, 20.29], [2.67, 10.442, 17.257], [2.347, 2.34, 15.2], [8.905, 0.539, 18.65], [7.656, 0.445, 17.437], [2.476, 7.522, 17.318], [3.928, 3.523, 15.363], [2.616, 5.013, 18.42], [0.432, 7.591, 20.154], [3.881, 10.117, 19.501], [0.16, 0.243, 14.62], [9.143, 4.77, 15.092], [9.095, 3.956, 18.692], [2.43, 2.398, 18.489], [4.086, 5.096, 20.545], [6.071, 6.352, 16.897], [6.022, 0.18, 18.167], [1.879, 5.898, 17.149], [4.766, 7.615, 22.709], [4.033, 6.651, 21.381], [7.564, 10.022, 11.354], [6.883, 5.419, 18.028], [2.419, 6.526, 22.09]]}, "structure_after_r2SCAN": {"cell_angstrom": [10.5, 10.5, 32.0], "elements": "Si Si Si O O Si O Si O O O O O Si O Si O Si O O O Si O O Si O O O O O Si Si Si O Si Si O Si O O O O Si O Si O O O O O Si Si O O O Si Si O O O Si O O Si O O O O O O O O Hf O O O Hf O O O O O O O O O O O Hf Hf O O O O Hf O Hf Hf Hf Hf Hf O O O O Hf O Hf O Hf Hf O O O O Hf O O Hf O Hf Hf Hf O O Hf Hf O Hf Hf O O O O Hf O O O O O O O O O O O O O O Tc O O Zr O Tc O O O Tc O Zr O O O O O O O O Tc O Tc O Tc O O O", "tags": "100000100111101010100010000011111100110000011010001111111110111101101000122212212212222111111221112121211212122211211122211221112212212111221221111111111111111111111111111111111", "positions_angstrom": [[5.659, 3.304, 12.186], [4.351, 6.326, 9.031], [2.448, 8.462, 8.182], [2.838, 4.144, 6.342], [7.627, 9.33, 5.484], [5.653, 1.527, 7.931], [5.244, 0.712, 9.246], [7.677, 0.293, 6.178], [6.146, 0.677, 6.612], [1.85, 2.413, 12.042], [5.083, 3.864, 13.615], [6.165, 7.138, 11.916], [8.46, 5.986, 12.634], [7.079, 5.138, 6.284], [6.589, 1.983, 12.305], [1.261, 4.443, 6.592], [2.877, 1.443, 9.731], [0.442, 7.311, 6.533], [4.799, 9.011, 10.41], [1.574, 8.473, 6.798], [0.241, 3.421, 5.79], [9.214, 2.897, 6.107], [0.141, 7.127, 13.998], [8.537, 1.519, 5.448], [8.112, 7.9, 6.114], [5.745, 7.101, 8.872], [7.882, 7.853, 7.735], [10.353, 6.924, 7.983], [10.382, 3.627, 10.61], [10.094, 10.318, 12.049], [0.092, 7.537, 9.491], [9.096, 10.08, 10.766], [7.185, 5.983, 11.529], [0.408, 6.129, 10.289], [7.291, 6.694, 8.724], [4.309, 4.074, 7.02], [5.638, 10.218, 13.25], [6.948, 0.431, 12.627], [3.362, 9.729, 8.53], [4.557, 2.524, 7.333], [8.149, 4.062, 5.723], [8.451, 0.153, 7.596], [8.473, 1.536, 8.465], [9.504, 8.616, 10.115], [3.929, 10.501, 9.904], [7.405, 5.312, 7.876], [1.448, 8.388, 9.464], [3.285, 7.091, 8.096], [7.002, 2.208, 8.534], [9.685, 7.836, 5.68], [4.724, 7.741, 11.366], [0.399, 3.083, 12.041], [7.953, 6.376, 10.158], [2.354, 4.138, 10.293], [9.804, 2.299, 12.886], [9.747, 0.718, 13.368], [4.07, 9.855, 12.904], [9.15, 0.929, 9.836], [3.951, 8.231, 12.71], [4.376, 4.826, 8.455], [2.913, 2.657, 10.766], [6.595, 4.498, 11.539], [3.135, 10.182, 14.179], [0.901, 4.638, 9.788], [0.984, 4.418, 8.211], [4.005, 6.469, 10.616], [3.603, 0.178, 11.593], [9.368, 2.627, 7.705], [8.174, 0.454, 13.713], [7.318, 6.586, 5.55], [1.026, 5.926, 5.954], [5.529, 4.662, 6.095], [1.681, 10.575, 21.764], [4.698, 7.153, 24.213], [7.185, 1.906, 25.972], [4.698, 10.652, 24.215], [10.618, 9.746, 19.006], [7.227, 7.153, 24.016], [1.98, 7.149, 24.037], [6.161, 8.169, 17.383], [7.184, 5.404, 25.97], [4.386, 1.899, 26.033], [5.954, 5.691, 22.208], [9.625, 8.901, 26.036], [1.94, 5.399, 25.993], [7.185, 8.909, 25.966], [9.954, 3.646, 24.221], [1.064, 8.722, 22.305], [1.431, 6.969, 21.275], [8.495, 10.675, 21.992], [8.573, 5.237, 22.094], [10.144, 10.531, 20.845], [1.331, 9.878, 17.342], [7.227, 10.66, 24.012], [3.237, 7.15, 25.616], [5.401, 2.686, 19.505], [5.014, 1.712, 17.686], [1.703, 3.671, 21.919], [11.072, 1.898, 24.516], [3.804, 4.073, 19.479], [8.478, 10.651, 25.6], [1.961, 10.696, 19.705], [1.982, 10.651, 24.035], [7.307, 7.015, 15.08], [4.552, 8.215, 19.684], [3.236, 3.648, 25.616], [0.969, 1.864, 22.421], [11.069, 5.398, 24.518], [6.968, 7.458, 20.214], [8.478, 7.15, 25.603], [3.236, 10.65, 25.617], [9.954, 10.649, 24.219], [3.294, 2.737, 20.972], [10.107, 6.178, 20.003], [7.229, 3.649, 24.013], [4.922, 1.206, 20.941], [2.378, 5.11, 20.59], [5.662, 2.536, 16.041], [8.477, 3.647, 25.602], [4.385, 8.9, 26.032], [5.816, 5.402, 24.497], [3.066, 9.588, 18.468], [7.796, 7.03, 22.058], [1.982, 3.644, 24.034], [4.7, 3.651, 24.217], [2.072, 0.569, 15.487], [7.391, 3.651, 21.912], [8.015, 4.042, 19.792], [5.815, 8.904, 24.494], [5.817, 1.902, 24.496], [10.699, 3.484, 20.388], [1.941, 8.901, 25.993], [9.624, 5.397, 26.034], [6.846, 10.545, 20.825], [11.07, 8.9, 24.518], [11.254, 5.417, 22.439], [8.605, 2.189, 22.04], [5.262, 5.567, 16.394], [1.941, 1.902, 25.993], [9.627, 1.897, 26.035], [0.685, 6.918, 16.748], [9.955, 7.15, 24.224], [4.384, 5.402, 26.031], [8.714, 8.72, 22.308], [8.846, 9.867, 16.113], [8.502, 2.079, 15.931], [0.536, 4.572, 12.928], [5.886, 2.203, 22.363], [8.655, 9.256, 18.798], [9.874, 5.69, 13.668], [2.717, 5.499, 15.424], [4.416, 2.987, 11.241], [6.732, 9.259, 19.184], [3.644, 10.5, 21.737], [9.662, 4.566, 19.523], [3.603, 10.904, 17.0], [2.747, 2.391, 15.184], [9.858, 1.103, 18.101], [8.559, 0.774, 16.968], [3.291, 7.989, 16.941], [4.201, 3.709, 15.355], [2.602, 5.596, 18.202], [1.441, 8.167, 19.578], [4.865, 10.571, 19.119], [0.253, 0.541, 14.611], [9.342, 5.055, 15.106], [10.047, 4.337, 17.917], [3.663, 3.259, 17.658], [5.03, 5.621, 19.869], [6.628, 6.664, 16.586], [6.949, 0.644, 17.789], [2.32, 6.529, 16.781], [5.76, 8.246, 22.212], [5.065, 7.073, 20.982], [7.569, 10.083, 11.37], [7.809, 5.944, 17.557], [3.468, 7.048, 21.677]]}, "run_times": ["melt and quench of 2 cells with the learned potential PET-MAD, 64 runs (177 atoms): 2,389 to 5,946 s each on 4 vCPUs (AMD EPYC, Intel Xeon).", "r²SCAN relaxation, 128 runs (177 atoms): 175 to 1,146 s each on 16 vCPUs (AMD EPYC, Intel Xeon).", "HSE06 single point, 2 runs (177 atoms): 829 to 1,433 s each on 16 vCPUs (AMD EPYC, Intel Xeon)."]}